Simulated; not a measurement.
{"formula": "Ba2BiScO6", "space_group": "Fm-3m", "property": "orbital make-up of the electronic states", "method": {"name": "r²SCAN, with Löwdin's projections of the states", "program": "our DFT code", "known_error": "In our tests on 61 crystals, our DFT code and VASP agreed within 0.05 eV on a centre and 1 point on a share nine times in ten, but another choice of orbitals often changes a share by 10 to 60% of itself, and typically moves a centre by 0.1 eV, or by 0.3 for an early metal's d and 0.7 for a metal's p."}, "notes": ["Our DFT code projects the states on free atoms' orbitals, made orthogonal by Löwdin's method, and our own script averages over energy, so counts and shares are approximate.", "A shell's centre is the mean energy of the middle 80% of its filled states, over all its element's atoms, and its marks are the means around their 10% and 90% points. Its count includes its share of the bonds, so a formally empty shell has one too.", "What a shell has below the lowest energy that is counted, as in the 2s bands of N, O and F, is left out, so its count can be short.", "Energies are from the valence-band top, and states are counted down to −12 eV, or −17 for Ba 5p and Bi 6s. A shell may have gaps between its marks, so its centre is a mean and needn't be a level. Weight in a distant band can pull a mark far out, and the centre too.", "The shares of the highest filled and the lowest empty state are means over any states that are degenerate with them. Those within 0.3 eV can differ, since a flatter band nearby can outweigh that state.", "The rest of the states lies in shells that aren't named, such as most elements' outer s, or in no orbital, as between the atoms. Most metals' empty p shells aren't projected on, so their neighbours' counts and shares take in part of that weight.", "The empty d shell of Ba is projected on for the shares, and not for the counts.", "The d shells of Ba and Sc are wide enough to take in part of the neighbours' states, so their weight in the filled states can be too high.", "These states are calculated without spin–orbit coupling, which would split Ba 5p and Bi 6p.", "The remaining notes are on the crystal's structure and ground state.", "The gap in r²SCAN is typically 20 to 30% too narrow, by our tests."], "values": {"filled_shells": {"Ba 5p": {"electrons_per_atom": 5.9, "centre_eV": -10.44, "lower_mark_eV": -10.7, "upper_mark_eV": -9.8}, "Bi 6s": {"electrons_per_atom": 0.9, "centre_eV": -8.48, "lower_mark_eV": -8.6, "upper_mark_eV": -8.4}, "Bi 6p": {"electrons_per_atom": 1.1, "centre_eV": -3.85, "lower_mark_eV": -4.6, "upper_mark_eV": -2.9}, "Sc 3d": {"electrons_per_atom": 1.3, "centre_eV": -2.31, "lower_mark_eV": -5.2, "upper_mark_eV": -1.3}, "O 2p": {"electrons_per_atom": 5.1, "centre_eV": -1.58, "lower_mark_eV": -4.1, "upper_mark_eV": -0.4}}, "shares_within_0.3_eV_of_the_valence_band_top_percent": {"O 2p": 97, "Ba 5d": 2, "the rest": 1}, "shares_within_0.3_eV_of_the_conduction_band_bottom_percent": {"O 2p": 40, "Bi 6s": 30, "Sc 3d": 19, "the rest": 10}, "shares_of_the_highest_filled_state_percent": {"O 2p": 99, "the rest": 1}, "shares_of_the_lowest_empty_state_percent": {"O 2p": 36, "Bi 6s": 31, "Sc 3d": 24, "the rest": 9}}, "structure": {"cell": {"a": 8.383}, "sites": [["Ba", "8c", 0.25, 0.25, 0.25], ["Bi", "4a", 0, 0, 0], ["Sc", "4b", 0.5, 0.5, 0.5], ["O", "24e", 0.2499, 0, 0]], "relaxed_in": "r²SCAN", "starting_structure": "a calculated one, made by putting other elements into a structure from the Materials Project or the Crystallography Open Database and relaxing it with the learned potential PET-OMat"}, "ground_state": {"method": "r²SCAN", "program": "our DFT code", "energy_above_hull_meV_per_atom": 0, "magnetic_order": "none"}, "notes_on_the_results": {"notes": ["The highest energy at which Ba 5p holds most of the states is −10.24 eV, and the next band begins 1.35 eV above that.", "The remaining notes are on the crystal's structure and ground state.", "The crystal's relaxation began in space group R-3 with 10 atoms in the primitive cell, and ended within 0.03 Å of the higher symmetry of space group Fm-3m."]}, "run_times": {"this_property": ["Our DFT code, r²SCAN single point with density of states, 2 runs (10 atoms, 5×5×5 k-mesh, 12×12×12 k-mesh for the density of states): 18 to 20 s each on 16 vCPUs (AMD EPYC).", "Of these, the runs added for the analysis of the shells (methods run: r²SCAN) used 5.3 vCPU-minutes.", "Of these, the runs added for the analysis of the band edges (methods run: r²SCAN) used 4.8 vCPU-minutes.", "A calculation may also rest on runs that weren't added for it."]}}